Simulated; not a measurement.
{"formula": "Ag2CdSnSeS3", "space_group": "Cm", "property": "surface energy and band edges", "of": {"face": "(1 1 1)", "terminations": ["S, with Sn at 0.35 Å beneath it as cut", "Ag, with S at 0.33 Å beneath it as cut"]}, "method": {"name": "r²SCAN+rVV10 on a slab, with HSE06 for the band edges that are marked so", "program": "dft", "known_error": "In our tests on ten faces, ionisation energies were on average 0.4 eV off in HSE06 and 0.8 in r²SCAN, and up to 1.1 and 1.7 too low (MgO), and seven faces' affinities 0.3 and 0.4 eV off on average, and up to 0.9 and 1.2; the surface energy is untested."}, "notes": ["The cut breaks 5.0 Ag–S (2.51 to 2.52 Å), 1.7 Ag–Se (2.67 Å), 1.7 Cd–S (2.55 Å) and 1.7 Sn–Se (2.54 Å) bonds per nm², for the two new faces together.", "The slab's two sides differ, so its energy and stress are their means, and any pair of numbers is in the order of the terminations.", "The slab is bare and stoichiometric. A learned potential (PET-OMat) chose its cut and starting positions, from which r²SCAN+rVV10 relaxed it, with its middle held. A reconstruction may have been missed.", "The values leave out spin–orbit coupling.", "The remaining notes are on the crystal's structure and ground state.", "r²SCAN+rVV10 puts Cu's and Ag's filled d levels too high, so such a compound's gap is typically 0.6 to 1.1 eV too narrow, and can close."], "caution": "Some of these results are doubtful; see the notes after them.", "structure": {"cell": {"a": 8.214, "b": 8.092, "c": 7.252, "beta": 124.16}, "sites": [["Ag", "4b", 0, 0.2295, 0], ["Cd", "2a", 0.4849, 0, 0.481], ["Sn", "2a", 0.9853, 0, 0.4856], ["Se", "2a", 0.3576, 0, 0.7452], ["S", "2a", 0.8603, 0, 0.7182], ["S", "4b", 0.3681, 0.261, 0.2417]], "relaxed_in": "r²SCAN+rVV10", "starting_structure": "a calculated one from the Open Quantum Materials Database", "slab": {"atoms": 48, "thickness_A": 19.8, "surface_cell": {"a": 5.77, "b": 10.87, "gamma": 75.2}}}, "values": {"mean_surface_energy_J_per_m2": 0.53, "ionisation_energy_eV": [5.64, 5.78], "electron_affinity_eV": [5.16, 5.3], "ionisation_energy_hse06_eV": [6.01, 6.19], "electron_affinity_hse06_eV": [4.88, 5.06], "mean_tensile_surface_stress_averaged_over_directions_N_per_m": 0.4, "outer_atoms_move_out_from_slab_middle_A": [{"S": -0.13}, {"Ag": -0.92}]}, "ground_state": {"method": "r²SCAN+rVV10", "program": "dft", "energy_above_hull_meV_per_atom": 23, "magnetic_order": "none"}, "notes_on_the_results": {"notes": ["Relaxing moves Ag atoms by up to 1.1 Å, so the values are of a face that has rearranged, and may no longer end as it was cut.", "Another cut of this face, which the learned potential puts about as low or lower, wasn't calculated to the end or failed a check."]}, "run_times": {"this_property": ["The learned potential PET-OMat, first guess at the structure, which DFT may not use (8 atoms): 15 s on 4 vCPUs (Intel Xeon).", "The learned potential PET-OMat, screening and relaxations of candidate slabs, 4 runs (at most 128 atoms): from 34 s (1 face) to 3.3 min (14 faces) on 16 vCPUs (Intel Xeon), summing to 5.7 min.", "r²SCAN+rVV10 single point, 18 runs: from 19 s (16 atoms, 99 k-points) to 8.0 min (96 atoms, 25 k-points, cell with vacuum) on 16 vCPUs (AMD EPYC), summing to 35 min.", "r²SCAN+rVV10 single point, 4 runs (8 atoms): from 18 s (150 k-points) to 33 s (165 k-points) on 4 vCPUs (AMD EPYC), summing to 1.8 min.", "r²SCAN+rVV10 relaxation in a fixed cell, 5 runs (cell with vacuum): from 47 s (24 atoms, 16 k-points, 5 steps) to 1.9 min (48 atoms, 12 k-points, 7 steps) on 16 vCPUs (AMD EPYC), summing to 6.6 min.", "r²SCAN+rVV10 single point with band energies, 2 runs (48 atoms, 15 k-points, bands at 22 k-points, cell with vacuum): 1.8 to 2.2 min each on 16 vCPUs (AMD EPYC).", "r²SCAN+rVV10 single point with band energies, 2 runs (8 atoms, bands at 1 k-point): 12 s (75 k-points) and 15 s (100 k-points) on 4 vCPUs (AMD EPYC).", "HSE06 single point with band energies (8 atoms, 75 k-points, bands at 1 k-point): 32 s on 16 vCPUs (AMD EPYC).", "HSE06 single point, 2 runs (32 atoms, 6 k-points, cell with vacuum): 15 to 16 min each on 16 vCPUs (AMD EPYC).", "Together these used 22 vCPU-hours.", "These runs were for 6 cuts of its faces together."]}}